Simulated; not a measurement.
{"formula": "Th4GeAsTe2", "space_group": "P2/m", "property": "plasma frequency and Fermi velocity", "method": {"name": "r²SCAN+rVV10", "program": "The DFT code and BoltzTraP2 26.3.1", "known_error": "In our tests on 28 metals, its plasma frequencies missed the measured ones by 13% in the median and were mostly too high, most of all in the magnets Fe and FeSn, at 1.7 and 2.6 times the measured."}, "notes": ["BoltzTraP2 interpolated the bands from 1744 irreducible k-points. The sums over the Fermi surface are at 300 K, without spin–orbit coupling. The plasma frequency is Drude's, unscreened. All electrons are taken to have one mean free path λ, which isn't calculated. Correlations that make electrons heavier are left out."], "structure": {"cell": {"a": 7.478, "b": 4.323, "c": 7.72, "beta": 108.88}, "sites": [["Th", "2m", 0.2609, 0, 0.7843], ["Th", "2n", 0.2381, 0.5, 0.2153], ["Ge", "1a", 0, 0, 0], ["As", "1e", 0.5, 0.5, 0], ["Te", "1f", 0, 0.5, 0.5], ["Te", "1g", 0.5, 0, 0.5]], "relaxed_in": "r²SCAN+rVV10", "starting_structure": "a calculated one from the Alexandria database"}, "values": {"plasma_frequency_eV": 3.54, "rms_fermi_velocity_1e5_m_per_s": 4.46, "resistivity_times_mean_free_path_1e-16_ohm_m2": 18.8, "lowest_plasma_frequency_eV": 2.92, "highest_plasma_frequency_eV": 3.86, "resistivity_times_mean_free_path_along_best_axis_1e-16_ohm_m2": 17.0, "resistivity_times_mean_free_path_along_worst_axis_1e-16_ohm_m2": 23.5}, "ground_state": {"method": "r²SCAN+rVV10", "program": "dft", "energy_above_hull_meV_per_atom": 0, "magnetic_order": "none"}, "notes_on_the_results": {"notes": ["The plasma frequency is 3.86 eV at 4° from a, 3.76 along b and 2.92 at 4° from the normal to the ab plane, with a root mean square of 3.54. On their own k-mesh, these sums have 0.71 states per eV and atom at the Fermi level.", "The resistivity times λ is 17.0 × 10⁻¹⁶ Ω m² at 4° from a, 17.3 along b and 23.5 at 4° from the normal to the ab plane, with a harmonic mean of 18.8."]}, "run_times": {"this_property": ["r²SCAN+rVV10 single point with band energies, 7 runs (8 atoms, 200 k-points): from 11 s (bands at 257 k-points) to 69 s (bands at 1,744 k-points) on 16 vCPUs, summing to 4.0 min.", "BoltzTraP2, band interpolation and Boltzmann transport, 4 runs (8 atoms, 6 bands): from 3 s (99 irreducible k-points) to 11 s (1,744 irreducible k-points) on 4 vCPUs (Intel Xeon), summing to 23 s.", "Together these used 65 vCPU-minutes."]}}